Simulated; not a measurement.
{"formula": "Sr2Mg3Ga", "space_group": "R-3m", "property": "orbital make-up of the electronic states", "method": {"name": "r²SCAN, with Löwdin's projections of the states", "program": "our DFT code", "known_error": "In our tests on 61 crystals, our DFT code and VASP agreed within 0.05 eV on a centre and 1 point on a share nine times in ten, but another choice of orbitals often changes a share by 10 to 60% of itself, and typically moves a centre by 0.1 eV, or by 0.3 for an early metal's d and 0.7 for a metal's p."}, "notes": ["Our DFT code projects the states on free atoms' orbitals, made orthogonal by Löwdin's method, and our own script averages over energy, so counts and shares are approximate.", "A shell's centre is the mean energy of the middle 80% of its filled states, over all its element's atoms, and its marks are the means around their 10% and 90% points. Its count includes its share of the bonds, so a formally empty shell has one too.", "Energies are from the Fermi level, and states are counted down to −17 eV. A shell may have gaps between its marks, so its centre is a mean and needn't be a level. Weight in a distant band can pull a mark far out, and the centre too.", "Densities of states are of both spins, and are converged to about 5%, except beside narrow peaks and in dips. Those at the Fermi level are averaged over about 0.1 eV, so beside a steep edge they take in its tail.", "The rest of the states lies in shells that aren't named, such as most elements' outer s, or in no orbital, as between the atoms. Most metals' empty p shells aren't projected on, so their neighbours' counts and shares take in part of that weight.", "The empty d shell of Sr is projected on for the shares, and not for the counts.", "The d shell of Sr is wide enough to take in part of the neighbours' states, so its weight at the Fermi level can be too high."], "values": {"filled_shells": {"Ga 4s": {"electrons_per_atom": 1.8, "centre_eV": -5.73, "lower_mark_eV": -6.7, "upper_mark_eV": -2.4}, "Ga 4p": {"electrons_per_atom": 3.4, "centre_eV": -1.64, "lower_mark_eV": -3.9, "upper_mark_eV": -0.3}}, "states_at_the_fermi_level_per_eV_per_atom": 0.64, "mean_states_per_eV_per_atom_in_ranges_from_the_fermi_level": {"−1.5 to 0 eV": 0.56, "−0.3 to 0 eV": 0.73, "0 to 0.3 eV": 0.59, "0 to 1.5 eV": 0.58}, "shares_at_the_fermi_level_percent": {"Sr 4d": 48, "Ga 4p": 17, "Ga 4s": 1, "the rest": 34}, "states_at_the_fermi_level_per_eV_per_atom_of_its_element": {"Sr 4d": 0.93, "Ga 4s": 0.04, "Ga 4p": 0.66}}, "structure": {"cell": {"a": 6.204, "c": 15.438}, "sites": [["Sr", "6c", 0, 0, 0.3723], ["Mg", "9d", 0.5, 0, 0.5], ["Ga", "3a", 0, 0, 0]], "relaxed_in": "r²SCAN", "starting_structure": "a calculated one from the Alexandria database"}, "ground_state": {"method": "r²SCAN", "program": "our DFT code", "energy_above_hull_meV_per_atom": 60, "magnetic_order": "none"}, "notes_on_the_results": {"notes": ["Within 1.5 eV of the Fermi level the density of states, per eV and atom and averaged over about 0.1 eV, is highest (0.75) at −0.20 eV. Within 1.5 eV of the Fermi level it is lowest (0.32) at −1.40 eV."]}, "run_times": {"this_property": ["Our DFT code, r²SCAN single point with density of states, 2 runs (6 atoms, 7×7×7 k-mesh, 13×13×13 k-mesh for the density of states): 9 to 12 s each on 16 vCPUs (AMD EPYC).", "Of these, the runs added for the analysis of the shells (methods run: r²SCAN) used 3.2 vCPU-minutes.", "Of these, the runs added for the analysis of the Fermi level (methods run: r²SCAN) used 2.4 vCPU-minutes.", "A calculation may also rest on runs that weren't added for it."]}}